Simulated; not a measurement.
{"material": "amorphous Al₅₀Sc₅₀ oxide", "nominal_atomic_percent": {"Al": 20.0, "O": 60.0, "Sc": 20.0}, "how_its_cells_were_made": "The learned potential PET-MAD-S 1.6 cooled 6 melts of about 100 atoms (starting temperature 3400 to 3600 K) at 74 to 230 K/ps, with its pressure corrected to DFT's, to 45% of their starting temperature, and then to 300 K in a few ps. VASP, in r²SCAN+rVV10 without spin, then relaxed each glass's atoms and volume at 0 K. Springs kept the hot anions from pairing. So fast a quench leaves more disorder than a real glass has, and the composition may really crystallise or unmix.", "cell": "Number 6 of 6. One cell's values scatter about the glass's.", "atoms_in_the_cell": {"Al": 20, "O": 60, "Sc": 20}, "structure": {"method": "A learned potential's quench, last relaxed in r²SCAN+rVV10 by our DFT code.", "cubic_cell_side_angstrom": 10.456, "positions_angstrom": {"Al": [[7.58, 3.87, 7.2], [4.85, 0.95, 1.31], [8.22, 5.58, 9.16], [0.77, 8.64, 1.93], [6.62, 9.28, 2.28], [0.31, 7.47, 9.59], [2.18, 5.06, 9.06], [3.48, 2.41, 3.46], [2.04, 0.87, 1.03], [3.5, 8.1, 8.78], [0.7, 2.33, 3.79], [5.69, 6.52, 7.34], [4.29, 10.28, 4.57], [4.61, 7.4, 4.24], [9.26, 0.3, 3.27], [3.8, 8.61, 1.37], [8.95, 4.04, 3.78], [5.58, 2.03, 6.06], [5.55, 4.2, 3.44], [7.47, 0.64, 8.5]], "O": [[2.01, 5.66, 1.83], [4.08, 7.6, 10.41], [0.81, 4.45, 10.02], [1.95, 4.67, 7.33], [1.89, 6.9, 8.98], [9.19, 4.19, 8.07], [0.73, 1.03, 10.36], [3.96, 4.04, 2.67], [2.64, 9.64, 8.43], [4.31, 0.86, 3.02], [3.56, 1.12, 0.12], [1.97, 1.94, 2.41], [4.0, 6.82, 7.64], [1.33, 2.17, 8.08], [9.99, 9.86, 1.88], [8.67, 5.38, 0.43], [0.25, 7.34, 0.87], [5.81, 2.36, 1.19], [5.9, 5.95, 3.66], [7.3, 3.95, 3.0], [6.38, 5.06, 6.58], [8.83, 5.96, 3.42], [10.31, 9.14, 9.23], [4.04, 7.36, 2.51], [0.15, 2.58, 5.65], [7.12, 7.87, 1.4], [3.68, 4.59, 9.83], [0.16, 10.23, 6.66], [5.53, 0.3, 5.73], [4.26, 2.23, 7.25], [5.79, 9.0, 3.79], [7.6, 9.89, 9.84], [5.82, 5.07, 0.9], [9.08, 2.15, 3.47], [8.94, 2.17, 0.45], [3.44, 8.75, 4.83], [0.86, 8.25, 3.61], [2.27, 9.51, 1.41], [9.49, 6.78, 8.57], [7.26, 2.23, 6.63], [6.02, 1.46, 9.06], [5.11, 2.9, 4.58], [0.41, 0.54, 4.08], [8.61, 4.42, 5.52], [8.51, 7.6, 5.74], [0.84, 5.57, 5.14], [5.86, 7.45, 5.81], [3.47, 6.08, 4.87], [6.83, 6.84, 8.69], [0.78, 7.88, 6.27], [8.44, 10.18, 4.7], [7.66, 0.25, 2.21], [5.24, 9.69, 1.16], [6.96, 4.22, 8.89], [0.16, 4.01, 3.03], [5.08, 9.18, 8.59], [2.88, 0.78, 5.3], [7.88, 9.92, 7.21], [2.27, 3.19, 4.52], [9.17, 1.27, 8.45]], "Sc": [[7.66, 2.25, 1.88], [9.48, 8.51, 7.33], [4.29, 0.58, 8.6], [7.34, 5.94, 1.84], [9.19, 1.04, 6.09], [2.33, 6.52, 6.42], [2.24, 5.04, 3.68], [3.93, 5.71, 1.12], [9.28, 0.11, 0.16], [7.32, 6.08, 5.08], [5.48, 3.54, 9.95], [10.15, 7.09, 4.63], [6.91, 9.24, 5.59], [0.97, 0.22, 8.45], [6.32, 8.38, 9.93], [10.21, 2.78, 9.42], [0.03, 4.32, 6.53], [2.44, 2.48, 6.47], [0.16, 5.25, 1.29], [1.51, 9.63, 5.13]]}}, "density": {"method": "The volume that VASP's r²SCAN+rVV10 gave after the learned potential's quench.", "known_error": "It was 4% from the measured density (root mean square) in 45 oxide glasses and dense films.", "g_per_cm3": 3.48}, "thermal_conductivity": {"method": "Calculated by the harmonic theory of Allen and Feldman, in r²SCAN+rVV10 without spin, by our plane-wave PAW DFT code. That relaxed the cell's atoms again at its volume, to 0.003 eV/Å, and found its force constants by perturbation theory, at 500 eV and Γ. They were interpolated to 4×4×4 wavevectors, with the long-ranged forces of the Born charges. A mode's diffusivity sums its couplings to the others by the heat flux, and we gave that sum's delta function a Gaussian's standard deviation of 1.3 meV, which is four spacings of the lower half of the modes. The modes have Bose–Einstein statistics, and the structure is frozen at every temperature. Anharmonicity, the long free paths of sound waves, any electrons' heat and a film's interfaces are left out.", "known_error": "It usually reads low, and it failed its check on films. For about 55 bulk oxide glasses at room temperature, it gave a median 0.8 of the measured value, and 0.65 to 1.1 for eight in ten. About a quarter of those were measured as diffusivities, which we multiplied by our own heat capacities. For 19 oxide and nitride films the median was 0.8 too, but that range was 0.5 to 1.6, and it predicted the changes between one laboratory's films no better than assuming none. In–Zn and In–Ga–Zn oxides read 0.45 to 0.75, and no oxide of Hf or Zr could be checked. Other temperatures are nearly unchecked, and the cold values can be much lower still, as Si₃N₄'s was at 100 K.", "at_300_k_w_per_m_k": 1.36, "along_x_y_and_z_at_300_k_w_per_m_k": [1.48, 1.27, 1.31], "by_temperature_w_per_m_k": {"100 K": 0.56, "150 K": 0.861, "200 K": 1.08, "250 K": 1.24, "300 K": 1.36, "400 K": 1.5, "500 K": 1.58, "600 K": 1.63}}, "dielectric_response": {"method": "Perturbation theory in r²SCAN+rVV10 by our DFT code, on a shifted 2×2×2 mesh, with the ions' part from the harmonic modes at Γ. One soft mode can dominate that part in a cell.", "known_error": "These weren't themselves checked against measurements. In 356 oxide cells both constants were a median 2% above those of a method in VASP, whose static constant erred by about 25% against measured oxides. That one was 1.6 to 1.8 times too high for five of nine films with much La or Zr, and only 0.4 to 0.6 of the four highest measured constants, those of Nb₂O₅, SrTa₂O₆, LaLuO₃ and a bismuth borate.", "electronic_dielectric_constant": 3.55, "static_dielectric_constant": 13.3, "mean_born_charges_e": {"Al": 2.88, "O": -2.15, "Sc": 3.57}}, "notes_on_the_results": {"remarks": ["1 of the 6 melts showed Bragg peaks at first, and ended amorphous only when cooled again, faster."]}, "run_times": ["r²SCAN+rVV10 relaxation, perturbation theory with a field and Allen–Feldman sums in our DFT code (100 atoms): 403 s on 16 vCPUs (AMD EPYC)."]}